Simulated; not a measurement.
{"formula": "ScI3", "space_group": "R-3", "property": "infrared spectrum", "method": {"name": "r²SCAN+rVV10, from the harmonic vibrations at Γ and the Born charges, with the response to a field in r²SCAN", "program": "dft", "known_error": "In our tests of r²SCAN on 200 measured infrared and Raman lines of 41 crystals, half of the frequencies were within 1.6% and nine in ten within 7%, soft ones worst, but no intensity was compared with a measurement."}, "notes": ["By symmetry, the optical modes are 4Ag + 4Eg, seen in Raman spectra alone; and 3Au + 3Eu, seen in infrared spectra alone.", "Only a few kinds of bond are examined in naming a mode's motion, so it may also stretch others.", "The lines are at their harmonic, transverse frequencies. Stability away from Γ wasn't calculated. Intensities are areas, averaged over directions and for a mole of the formula as it's written. A relative one has the largest as 100, and is null where symmetry forbids the line. Brackets give the direction of the field that is absorbed. Only the main shares of the kinetic energy are given.", "The values leave out spin–orbit coupling.", "The remaining notes are on the crystal's structure and ground state.", "The gap of a halide in r²SCAN+rVV10 is typically 25 to 35% too narrow, by our tests.", "With spin–orbit coupling a gap in r²SCAN+rVV10 is usually too narrow, so it needn't be nearer the real one than the gap without."], "structure": {"cell": {"a": 7.173, "c": 20.402}, "sites": [["Sc", "6c", 0, 0, 0.1664], ["I", "18f", 0.0007, 0.3459, 0.4182]], "relaxed_in": "r²SCAN+rVV10", "starting_structure": "a calculated one from the Materials Cloud three-dimensional crystals database, as copied in the data set Massive Atomic Diversity"}, "values": {"infrared_active_lines": 6, "strongest_line_cm-1": 184, "its_intensity_km_per_mol": 783, "total_intensity_km_per_mol": 953, "highest_polar_longitudinal_frequency_cm-1": 274, "lines": [{"frequency_cm-1": 46, "symmetry": "Eg", "relative_intensity": null, "raman_active": true, "kinetic_energy": "I 100%"}, {"frequency_cm-1": 56, "symmetry": "Au (∥ c)", "relative_intensity": 0, "raman_active": false, "kinetic_energy": "I 98%"}, {"frequency_cm-1": 66, "symmetry": "Ag", "relative_intensity": null, "raman_active": true, "kinetic_energy": "I 100%"}, {"frequency_cm-1": 71, "symmetry": "Eu (⊥ c)", "relative_intensity": 2, "raman_active": false, "kinetic_energy": "I 94%"}, {"frequency_cm-1": 74, "symmetry": "Ag", "relative_intensity": null, "raman_active": true, "kinetic_energy": "I 77%, Sc 23%"}, {"frequency_cm-1": 88, "symmetry": "Eg", "relative_intensity": null, "raman_active": true, "kinetic_energy": "I 88%"}, {"frequency_cm-1": 93, "symmetry": "Eg", "relative_intensity": null, "raman_active": true, "kinetic_energy": "I 100%"}, {"frequency_cm-1": 102, "symmetry": "Eu (⊥ c)", "relative_intensity": 4, "raman_active": false, "kinetic_energy": "I 99%"}, {"frequency_cm-1": 123, "symmetry": "Ag", "relative_intensity": null, "raman_active": true, "kinetic_energy": "I 100%"}, {"frequency_cm-1": 125, "symmetry": "Au (∥ c)", "relative_intensity": 0, "raman_active": false, "kinetic_energy": "I 100%"}, {"frequency_cm-1": 166, "symmetry": "Ag", "relative_intensity": null, "raman_active": true, "kinetic_energy": "Sc 76%, I 24%", "motion": "stretches Sc–I"}, {"frequency_cm-1": 184, "symmetry": "Eu (⊥ c)", "relative_intensity": 100, "raman_active": false, "kinetic_energy": "Sc 83%, I 17%", "motion": "stretches Sc–I"}, {"frequency_cm-1": 223, "symmetry": "Eg", "relative_intensity": null, "raman_active": true, "kinetic_energy": "Sc 88%", "motion": "stretches Sc–I"}, {"frequency_cm-1": 256, "symmetry": "Au (∥ c)", "relative_intensity": 16, "raman_active": false, "kinetic_energy": "Sc 87%", "motion": "stretches Sc–I"}]}, "ground_state": {"method": "r²SCAN+rVV10", "program": "dft", "energy_above_hull_meV_per_atom": 0, "magnetic_order": "none"}, "notes_on_the_results": {"notes": ["The Born charges, as means over directions and each element's atoms, are 3.47 for Sc and −1.16 for I. A line's dipole needn't follow from the mean Born charges, since their principal values run from 2.26 to 4.07 for Sc and from −2.03 to −0.36 for I."]}, "run_times": {"this_property": ["r²SCAN+rVV10 finite-difference Γ-point phonons with their ground state (8 atoms, 4×4×4 k-mesh): 36 s on 16 vCPUs (AMD EPYC).", "r²SCAN DFPT permittivity and Born charges with their ground state (8 atoms, 4×4×4 k-mesh, further k-points of its own for the field's response): 17 s on 16 vCPUs (AMD EPYC).", "Together these used 14 vCPU-minutes."]}}